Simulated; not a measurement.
{"formula": "V4O7F5", "space_group": "P1", "property": "altermagnetism and spin splitting", "method": {"name": "r²SCAN+U (U = 1 eV on V)", "program": "dft", "known_error": "Its classing of a given order agreed with a second analysis for all 137 antiferromagnets in our tests, so it is as sure as the calculated order and structure."}, "notes": ["The remaining notes are on the crystal's structure and ground state.", "r²SCAN+U can choose the wrong magnetic order, or give one to a crystal that really has none.", "A U can give moments to a compound with one d electron that really has none, as it does the metal SrVO₃, and VO₂, whose ions really pair."], "values": {"is_altermagnet": false, "largest_spin_moment_within_a_sphere_μB": 0.63}, "structure": {"cell": {"a": 5.171, "b": 5.237, "c": 8.94, "alpha": 73.81, "beta": 73.83, "gamma": 61.07}, "sites": [["V", "1a", 0, 0, 0], ["V", "1a", 0.1705, 0.2544, 0.2457], ["V", "1a", 0.4104, 0.4808, 0.5059], ["V", "1a", 0.7015, 0.6982, 0.7583], ["O", "1a", 0.0231, 0.578, 0.1436], ["O", "1a", 0.0482, 0.0552, 0.1835], ["O", "1a", 0.0695, 0.62, 0.6076], ["O", "1a", 0.358, 0.8264, 0.9271], ["O", "1a", 0.3758, 0.3618, 0.3641], ["O", "1a", 0.5649, 0.569, 0.6731], ["O", "1a", 0.9008, 0.3412, 0.9], ["F", "1a", 0.424, 0.8248, 0.3939], ["F", "1a", 0.5353, 0.1069, 0.6435], ["F", "1a", 0.5434, 0.1171, 0.1173], ["F", "1a", 0.8632, 0.8806, 0.8694], ["F", "1a", 0.8871, 0.3026, 0.4299]], "relaxed_in": "r²SCAN+U (U = 1 eV on V)", "starting_structure": "a calculated one from the Materials Project"}, "ground_state": {"method": "r²SCAN+U", "program": "dft", "energy_above_hull_meV_per_atom": 7, "magnetic_order": "antiferromagnetic"}, "notes_on_the_results": {"notes": ["In the calculated order, spins are parallel out to 5.17 Å, and opposed in all of the V4–V4 pairs at 5.24 Å and in all at 5.29 Å. An element's sites are numbered as they come in the structure. The real crystal's pattern can be another.", "It isn't an altermagnet, since a translation takes one spin's atoms to the other's, which makes the two spins' bands the same at every k-point. None of the orders that were searched is one."]}}